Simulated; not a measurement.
{"formula": "BaCa4Te5", "space_group": "C2/m", "property": "phonon spectrum", "method": {"name": "harmonic phonons by finite displacements in r²SCAN+rVV10", "program": "The DFT code for the forces and phonopy 4.13 for the interpolation, with our own scripts for the force constants and sums", "known_error": "In our tests of r²SCAN on insulators without moments, the highest optical frequency at Γ, without any longitudinal shift, was typically 1.3% from the measured one (91 crystals) and the entropy at 298 K 1.2% (62), with nine in ten within about 6 and 4%, but one soft polar mode was 30% too low."}, "notes": ["The force constants are from frozen waves at 6 distinct wavevectors, on a superlattice that is at least 9 Å across.", "The LO–TO splitting is from Born charges and ε∞ found by perturbation theory with r²SCAN.", "The optical frequencies at Γ are without the shift of the longitudinal modes.", "On a superlattice under 10 Å across the displacements may be off by 5% or more, since it has few of the long waves on which they rest.", "The sums over the modes are given whether or not the crystal survives to each temperature, and leave out anharmonicity and thermal expansion.", "An instability between the calculated wavevectors could be missed, as could a weak one to a uniform strain.", "The Debye temperature is that of a Debye spectrum with the same mean frequency, and can lie far from the usual one, which rests on the sound waves.", "The dispersion's lines are in the reciprocal axes of the conventional cell, and run from Γ up to the wave that doubles the primitive cell. A point with * is interpolated, which is least sure for the lowest branches, and can make a real mode imaginary. At ζ = 0 the longitudinal modes have their shift for that direction. On a superlattice under 10 Å across, a low mode with * can be off by half or more, as one was in our test of HfVGe.", "Wavevectors q are in the reciprocal axes of the conventional cell.", "The values leave out spin–orbit coupling.", "The remaining notes are on the crystal's structure and ground state.", "The gap in r²SCAN+rVV10 is typically 20 to 30% too narrow, by our tests.", "With spin–orbit coupling a gap in r²SCAN+rVV10 is usually too narrow, so it needn't be nearer the real one than the gap without."], "structure": {"cell": {"a": 15.209, "b": 4.579, "c": 11.258, "beta": 119.51}, "sites": [["Ba", "2a", 0, 0, 0], ["Ca", "4i", 0.2017, 0, 0.7928], ["Ca", "4i", 0.4038, 0, 0.6006], ["Te", "2c", 0, 0, 0.5], ["Te", "4i", 0.2057, 0, 0.3143], ["Te", "4i", 0.3903, 0, 0.1091]], "relaxed_in": "r²SCAN+rVV10", "starting_structure": "a calculated one from the Alexandria database"}, "values": {"has_imaginary_modes": false, "highest_frequency_cm-1": 214, "optical_frequencies_at_gamma_cm-1": [55, 64, 66, 71, 74, 80, 82, 91, 91, 99, 104, 106, 110, 119, 125, 134, 137, 145, 146, 153, 159, 159, 160, 177, 184, 187, 199], "highest_longitudinal_frequency_at_gamma_cm-1": 213, "frequencies_at_zone_boundary_cm-1": {"q = (0, 0, 1/2)": [33, 36, 36, 41, 64, 66, 70, 72, 78, 81, 89, 89, 90, 100, 104, 113, 116, 126, 134, 145, 148, 154, 154, 158, 160, 163, 182, 191, 208, 210], "q = (1, 0, 1/2)": [42, 47, 48, 51, 58, 59, 62, 63, 77, 80, 85, 88, 92, 104, 107, 113, 114, 126, 136, 144, 146, 146, 155, 159, 160, 161, 172, 196, 209, 212], "q = (1, 0, 0)": [47, 49, 54, 58, 59, 61, 62, 66, 74, 80, 82, 82, 92, 94, 102, 105, 122, 125, 136, 137, 145, 151, 158, 160, 160, 160, 188, 201, 202, 212], "q = (1/2, 1/2, 0)": [51, 52, 65, 68, 71, 77, 79, 80, 84, 86, 88, 94, 97, 101, 106, 115, 120, 123, 136, 136, 147, 149, 155, 160, 161, 162, 173, 180, 186, 200], "q = (1/2, 1/2, 1/2)": [55, 58, 66, 69, 69, 78, 80, 80, 80, 84, 89, 91, 94, 102, 112, 113, 115, 125, 136, 141, 145, 149, 154, 161, 162, 162, 172, 173, 184, 208]}, "dispersion_cm-1": {"(ζ, 0, 0)": {"ζ = 0": [0, 0, 0, 55, 64, 66, 72, 74, 80, 82, 91, 93, 99, 104, 106, 110, 120, 125, 134, 137, 146, 147, 159, 159, 160, 176, 182, 184, 199, 212], "ζ = 1/2*": [28, 32, 48, 55, 59, 61, 66, 72, 73, 85, 88, 89, 92, 103, 104, 107, 121, 123, 135, 140, 145, 147, 159, 160, 161, 162, 182, 196, 202, 213], "ζ = 1": [47, 49, 54, 58, 59, 61, 62, 66, 74, 80, 82, 82, 92, 94, 102, 105, 122, 125, 136, 137, 145, 151, 158, 160, 160, 160, 188, 201, 202, 212]}, "(0, ζ, 0)": {"ζ = 0": [0, 0, 0, 56, 64, 66, 71, 74, 81, 82, 91, 91, 99, 105, 106, 110, 119, 125, 134, 137, 145, 149, 153, 159, 160, 177, 184, 187, 199, 211], "ζ = 1/2*": [55, 58, 60, 69, 71, 75, 77, 81, 84, 85, 88, 93, 96, 103, 106, 114, 120, 121, 137, 141, 145, 149, 156, 161, 162, 162, 166, 182, 191, 197], "ζ = 1": [47, 49, 54, 58, 59, 61, 62, 66, 74, 80, 82, 82, 92, 94, 102, 105, 122, 125, 136, 137, 145, 151, 158, 160, 160, 160, 188, 201, 202, 212]}, "(0, 0, ζ)": {"ζ = 0": [0, 0, 0, 55, 64, 66, 72, 74, 80, 82, 91, 92, 100, 104, 106, 110, 119, 126, 134, 137, 146, 153, 159, 159, 160, 165, 184, 187, 199, 211], "ζ = 1/4*": [18, 20, 35, 48, 55, 69, 70, 79, 81, 84, 86, 90, 96, 101, 104, 109, 121, 124, 134, 143, 145, 153, 158, 160, 160, 162, 183, 188, 205, 210], "ζ = 1/2": [33, 36, 36, 41, 64, 66, 70, 72, 78, 81, 89, 89, 90, 100, 104, 113, 116, 126, 134, 145, 148, 154, 154, 158, 160, 163, 182, 191, 208, 210]}}, "density_of_states": {"bin_width_cm-1": 20, "percent_of_modes": [0, 2, 9, 17, 16, 12, 8, 13, 12, 7, 3]}, "mean_frequency_cm-1": 115, "mean_frequency_by_element_cm-1": {"Ba": 92, "Ca": 152, "Te": 91}, "debye_temperature_of_the_mean_frequency_K": 222, "widest_gap_cm-1": 0, "zero_point_energy_meV_per_atom": 21.5, "vibrational_free_energy_meV_per_atom": {"50 K": 20, "100 K": 14, "200 K": -13, "298 K": -51, "600 K": -212, "1000 K": -487}, "vibrational_entropy_J_per_K_mol_atoms": {"50 K": 6.5, "100 K": 17.5, "200 K": 32.6, "298 K": 42.1, "600 K": 59.3, "1000 K": 72.0}, "isochoric_heat_capacity_J_per_K_mol_atoms": {"50 K": 11.6, "100 K": 19.6, "200 K": 23.4, "298 K": 24.2, "600 K": 24.8, "1000 K": 24.9}, "isochoric_specific_heat_at_298_K_J_per_g_K": 0.259, "mean_on_site_force_constant_N_per_m": {"Ba": 79, "Ca": 58, "Te": 69}, "rms_displacement_along_one_axis_at_298_K_Å": {"Ba": 0.104, "Ca": 0.112, "Te": 0.103}, "rms_displacement_along_one_axis_at_0_K_Å": {"Ba": 0.04, "Ca": 0.056, "Te": 0.041}, "rms_displacement_by_axis_at_298_K_Å": {"Ba": {"a": 0.106, "b": 0.103, "c": 0.105}, "Ca": {"a": 0.112, "b": 0.112, "c": 0.112}, "Te": {"a": 0.103, "b": 0.104, "c": 0.103}}}, "ground_state": {"method": "r²SCAN+rVV10", "program": "dft", "energy_above_hull_meV_per_atom": 26, "magnetic_order": "none"}, "notes_on_the_results": {"notes": ["The zone's boundary is listed only where a wave doubles the cell. The softest mode there has 58% of its kinetic energy on Te, 32% on Ba and 10% on Ca, and moves the atoms mostly along b. Ba moves furthest.", "The spectrum has no gap wider than 6 cm⁻¹."]}, "run_times": {"this_property": ["r²SCAN+rVV10 single point (10 atoms, 80 k-points): 19 s on 4 vCPUs (AMD EPYC).", "r²SCAN+rVV10 single point, 90 runs: from 9 s (10 atoms, 80 k-points) to 32 s (20 atoms, 40 k-points) on 16 vCPUs (AMD EPYC), summing to 29 min.", "r²SCAN DFPT permittivity and Born charges with their ground state (10 atoms, 48 k-points, further k-points of its own for the field's response): 62 s on 16 vCPUs (AMD EPYC).", "phonopy, phonon spectrum and thermal properties from given force constants (10 atoms): 3 s on 4 vCPUs (AMD EPYC).", "phonopy, phonon density of states from given force constants (10 atoms): 2 s on 4 vCPUs (AMD EPYC).", "phonopy, phonon dispersion from given force constants (10 atoms): 2 s on 4 vCPUs (AMD EPYC).", "Together these used 8.0 vCPU-hours."]}}